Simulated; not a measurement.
{"formula": "La6AuAl2", "space_group": "P-62m", "property": "magnetic ground state among collinear orders", "method": {"name": "r²SCAN", "program": "dft", "known_error": "On metals with no moment on V to Ni or in an f shell in our tests, it told rightly whether a magnet has a net moment or is an antiferromagnet in 4 of 7, gave moments to 7 of 18 that have no magnetic order, and made weak magnets' moments several times too large. Its competing phases and elements may have used any of our builds. Put on one zero, their energies agreed within 0.13 meV per atom in nine of ten, but about one magnetic run in fifty ended in another state."}, "notes": ["The moments are spins alone, and a site's is that within a sphere whose radius is about 0.4 of its atom's shortest bond.", "A label such as La1 counts that element's sites, in the structure's order.", "The values with spin–orbit coupling rest on a further run, with no atom moved and the spins started along c. All the others leave it out.", "The polarisation is averaged over about 0.1 eV."], "caution": "Some of these results are doubtful; see the notes after them.", "structure": {"cell": {"a": 9.041, "c": 3.931}, "sites": [["La", "3f", 0.403, 0, 0], ["La", "3g", 0.7359, 0, 0.5], ["Au", "1a", 0, 0, 0], ["Al", "2d", "1/3", "2/3", 0.5]], "relaxed_in": "r²SCAN", "starting_structure": "a calculated one from the Alexandria database"}, "values": {"magnetic_order": "ferromagnetic", "kind_of_order_is_decided_in_this_method": false, "net_moment_μB_per_formula_unit": 0.46, "magnetisation_T": 0.019, "site_moments_μB": {"La1": [0.09, -0.09], "La2": [0.13, -0.02]}, "spin_polarisation_at_fermi_level_percent": 3, "with_spin_orbit": {"net_spin_moment_μB_per_formula_unit": 0.42}, "without_it_on_the_same_k_points": {"net_spin_moment_μB_per_formula_unit": 0.46}, "list_of_orders": [{"order": "parallel spins", "energy_meV_per_magnetic_atom": 0}, {"order": "weak moments", "energy_meV_per_magnetic_atom": 0.7}, {"order": "no moments", "energy_meV_per_magnetic_atom": 5.2}]}, "ground_state": {"method": "r²SCAN", "program": "dft", "energy_above_hull_meV_per_atom": 62}, "notes_on_the_results": {"notes": ["By their coarse meshes of k-points, the list's energies can be several meV off.", "The magnetic order is undecided, since the lowest states are too close to rank with confidence. One of them has a net moment of 1.9 μB per formula unit, and the values are for another. DFT often gives a metal weak moments that the real one lacks, so this one's may not be real.", "No state is clearly lower than this one, of those found from seven collinear starts. The list's distances and energies, per magnetic atom, are from rougher runs with fewer k-points, on the structure relaxed from parallel spins. With the two compared states relaxed and with the full k-points, the best other state, which has no moments, lies 6.0 meV per magnetic atom higher. One rougher run, whose opposed spins are slight within the atomic spheres, ended 0.5 meV per magnetic atom below parallel spins, and isn't counted among the other states. So parallel spins may lead by less or not at all. The atoms that count as magnetic here are 2/3 of the La.", "In its magnetic order, a distortion shifts atoms by up to 0.02 Å, which is averaged out in the structure that is given."]}}